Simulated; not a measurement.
{"formula": "La4Ir2Pt", "space_group": "I-42d", "property": "relaxed structure and formation energy", "method": {"name": "r²SCAN", "program": "our DFT code", "known_error": "On alloys and other crystals with few anions or none in our tests, it missed measured formation enthalpies by 0.05 eV per atom and volumes by 1.5% on average. Its competing phases and elements may have used any of our builds. Put on one zero, their energies agreed within 0.13 meV per atom in nine of ten, but about one magnetic run in fifty ended in another state."}, "notes": ["A learned potential took the relaxation's first steps, and DFT finished it. No distortion of lower symmetry was looked for, except any that an order of spins or orbitals brings, so the crystal may be unstable against one.", "The values with spin–orbit coupling rest on a further run, with no atom moved. All the others leave it out. In our tests on six compounds, our DFT code and VASP differed by 0.01 eV per atom on average in the coupling's effect on the formation energy.", "The hull is built from a list of measured and predicted phases of these elements, in the same method. Most of those were relaxed by a learned potential and then loosely by DFT, which in a few left the potential's cell as it was.", "In our tests the cohesive energies of 22 transition metals missed by 0.4 eV per atom on average, and a compound carries its elements' errors in proportion.", "The states at the Fermi level are averaged over about 0.1 eV.", "The formation energy is relative to double hcp La, fcc Ir and fcc Pt.", "Our list of phases has no other structure of this formula, so none was compared."], "values": {"formation_energy_eV_per_atom": -0.912, "energy_above_hull_meV_per_atom": 0, "cohesive_energy_eV_per_atom": 6.01, "band_gap_eV": 0.0, "states_at_fermi_level_per_eV_per_atom": 0.17, "unenhanced_sommerfeld_coefficient_mJ_per_K2_per_mol_of_atoms": 0.41, "density_g_per_cm3": 10.17, "volume_Å3_per_atom": 26.47, "magnetic_order": "none", "formation_energy_with_spin_orbit_eV_per_atom": -0.871, "band_gap_with_spin_orbit_eV": 0.0, "states_at_fermi_level_with_spin_orbit_per_eV_per_atom": 0.22, "dimensions_of_bonding": 3, "is_polar": false, "nearest_neighbours_Å": {"La–Ir": 2.83, "La–Pt": 2.94}, "neighbours": {"La": "4 Ir (2 at 2.83 to 2.89 and 2 at 3.39 to 3.44 Å), 2 Pt at 2.94 and 3.42 Å and 5 La at 3.62 to 3.92 Å", "Ir": "8 La (4 at 2.83 to 2.89 and 4 at 3.39 to 3.44 Å)", "Pt": "8 La (4 at 2.94 and 4 at 3.42 Å)"}, "lowest_mixture_of_other_formulas": [{"formula": "La5Ir3", "space_group": "P4/ncc", "share_of_atoms": 0.571, "formation_energy_eV_per_atom": -0.729, "structure_is_from": "the Materials Project"}, {"formula": "La2IrPt", "space_group": "P-3m1", "share_of_atoms": 0.286, "formation_energy_eV_per_atom": -1.045, "structure_is_by_analogy": true}, {"formula": "LaPt", "space_group": "Cmcm", "share_of_atoms": 0.143, "formation_energy_eV_per_atom": -1.273, "structure_is_from": "the Materials Project"}], "energy_above_that_mixture_meV_per_atom": -16}, "structure": {"cell": {"a": 9.099, "c": 8.951}, "sites": [["La", "16e", 0.0579, 0.1907, 0.3234], ["Ir", "8d", 0.3695, 0.25, 0.125], ["Pt", "4a", 0, 0, 0]], "relaxed_in": "r²SCAN", "before_relaxation": {"source": "a calculated one from the Alexandria database", "space_group": "I-42d", "cell": {"a": 9.097, "c": 8.984}, "sites": [["La", "16e", 0.0595, 0.189, 0.3213], ["Ir", "8d", 0.3707, 0.25, 0.125], ["Pt", "4a", 0, 0, 0]]}}, "notes_on_the_results": {"notes": ["The relaxed crystal is itself among the listed phases, one from Alexandria.", "No lower state came from starting with parallel spins.", "Its electrons could fill whole bands, but these overlap the next by at least 0.88 eV."]}, "run_times": {"relaxation_and_ground_state": ["The learned potential PET-MAD, first guess at the structure, which DFT may not use (14 atoms): 10 s on 4 vCPUs (Intel Xeon).", "Our DFT code, r²SCAN single point, 5 runs (14 atoms): from 21 s (5×5×5 k-mesh, light settings) to 45 s (256 k-points) on 4 vCPUs (AMD EPYC), summing to 2.9 min.", "Our DFT code, r²SCAN relaxation (14 atoms, 5×5×5 k-mesh, 5 steps): 19 s on 16 vCPUs (AMD EPYC).", "Our DFT code, r²SCAN single point with band energies (14 atoms, 5×5×5 k-mesh, bands at 66 k-points): 30 s on 16 vCPUs (AMD EPYC).", "Our DFT code, r²SCAN single point with density of states (14 atoms, 4×4×4 k-mesh, 8×8×8 k-mesh for the density of states): 20 s on 16 vCPUs (AMD EPYC).", "Our DFT code, r²SCAN+SOC single point with density of states (14 atoms, 4×4×4 k-mesh, 8×8×8 k-mesh for the density of states): 81 s on 16 vCPUs (AMD EPYC).", "Together these used 52 vCPU-minutes."]}}